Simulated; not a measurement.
{"formula": "K2BaNb2O7", "space_group": "I4/mmm", "property": "spin–orbit splittings at the band edges", "method": {"name": "r²SCAN with spin–orbit coupling", "program": "dft", "known_error": "In our tests on 11 semiconductors with no atom heavier than tellurium, r²SCAN's split-off energies were typically 5% under the measured ones (in Carrier and Wei, arXiv:cond-mat/0403409), while its gaps are usually too narrow, and its spin splittings have had only one test against measurement (Sakano et al., arXiv:1205.3005)."}, "notes": ["The bands, and so the gap, were made self-consistent with spin–orbit coupling, with no atom moved.", "The crystal has an inversion, which with time reversal keeps every level twofold, so no band's spins are split.", "Coordinates of k are in the reciprocal axes of the conventional cell.", "The remaining notes are on the crystal's structure and ground state.", "The gap in r²SCAN is typically 20 to 30% too narrow, by our tests."], "structure": {"cell": {"a": 4.025, "c": 21.872}, "sites": [["K", "4e", 0, 0, 0.1919], ["Ba", "2a", 0, 0, 0], ["Nb", "4e", 0, 0, 0.4006], ["O", "2b", 0, 0, 0.5], ["O", "4e", 0, 0, 0.3168], ["O", "8g", 0, 0.5, 0.0922]], "relaxed_in": "r²SCAN", "starting_structure": "a calculated one, made by putting other elements into a structure from the Materials Project or the Crystallography Open Database and relaxing it with the learned potential PET-OMat"}, "values": {"r²SCAN_gap_without_the_coupling_eV": 1.91, "r²SCAN_gap_with_the_coupling_eV": 1.91, "valence_top_at": "near k = (0.5, 0.5, 0.08)", "conduction_bottom_at": "Γ", "valence_spin_splitting_meV": 0, "valence_spin_splitting_coefficient_α_eV_Å": 0, "conduction_spin_splitting_meV": 0, "conduction_spin_splitting_coefficient_α_eV_Å": 0}, "ground_state": {"method": "r²SCAN", "program": "dft", "energy_above_hull_meV_per_atom": 0, "magnetic_order": "none"}, "notes_on_the_results": {"notes": ["Without the coupling, neither edge is a threefold level that lies clear of the other bands, so no split-off energy is given."]}, "run_times": {"this_property": ["r²SCAN+SOC single point with band energies (12 atoms, 64 k-points, with a search for the band edges over many further k-points): 11 s on 16 vCPUs (AMD EPYC)."]}}